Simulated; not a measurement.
{"formula": "CaCo6Ga12", "space_group": "R-3m", "property": "relaxed structure and formation energy", "method": {"name": "r²SCAN", "program": "dft", "known_error": "On magnetic metals in our tests, it missed measured formation enthalpies by 0.08 eV per atom and volumes by 2% on average. Its competing phases and elements may have used any of our builds. Put on one zero, their energies agreed within 0.13 meV per atom in nine of ten, but about one magnetic run in fifty ended in another state."}, "notes": ["A learned potential took the relaxation's first steps, and DFT finished it. No distortion of lower symmetry was looked for, except any that an order of spins or orbitals brings, so the crystal may be unstable against one.", "The hull is built from a list of measured and predicted phases of these elements, in the same method. Most of those were relaxed by a learned potential and then loosely by DFT, which in a few left the potential's cell as it was.", "In our tests the cohesive energies of 22 transition metals missed by 0.4 eV per atom on average, and a compound carries its elements' errors in proportion.", "The states at the Fermi level are averaged over about 0.1 eV.", "A label such as Ga1 counts that element's sites, in the structure's order.", "The formation energy is relative to fcc Ca, ferromagnetic fcc Co (lower in r²SCAN than its usual form) and α-Ga.", "Our list of phases has no other structure of this formula, so none was compared.", "r²SCAN puts the magnetic metals Cr, Fe and Co too low in energy beside many of their compounds, so one that has been made can seem unstable, most of all where that element is among its competing phases. In our tests, the formation energies of CoSb, Co₂P, Zr₂Co, HfCo₂, FeGe, FeSi and Cr₃Si lay about 0.1 to 0.2 eV per atom above measured ones, but those of Pt's alloys with Cr or Fe (CrPt₃, FePt, FePt₃ and Fe₃Pt) lay about as far below."], "caution": "Some of these results are doubtful; see the notes after them.", "values": {"formation_energy_eV_per_atom": -0.141, "energy_above_hull_meV_per_atom": 122, "cohesive_energy_eV_per_atom": 3.54, "band_gap_eV": 0.0, "states_at_fermi_level_per_eV_per_atom": 0.5, "unenhanced_sommerfeld_coefficient_mJ_per_K2_per_mol_of_atoms": 1.17, "density_g_per_cm3": 7.16, "volume_Å3_per_atom": 15.01, "magnetic_order": "antiferromagnetic", "kind_of_order_is_decided_in_this_method": true, "net_moment_μB_per_formula_unit": 0.0, "dimensions_of_bonding": 3, "is_polar": false, "nearest_neighbours_Å": {"Co–Ga": 2.37, "Ca–Ga": 3.2}, "neighbours": {"Ca": "18 Ga (6 at 3.20 and 12 at 3.67 Å) and 6 Co at 3.72 Å", "Co": "8 Ga (7 at 2.37 to 2.47 and 1 at 2.86 Å), 2 Co at 3.01 Å and 1 Ca at 3.72 Å", "Ga1": "4 Co (2 at 2.42 and 2 at 2.47 Å), 7 Ga at 2.56 to 3.18 Å and 2 Ca at 3.67 Å", "Ga2": "4 Co (1 at 2.37, 2 at 2.41 and 1 at 2.86 Å), 7 Ga at 2.66 to 3.18 Å and 1 Ca at 3.20 Å"}, "lowest_mixture_of_other_formulas": [{"formula": "CoGa2", "space_group": "P4/mmm", "share_of_atoms": 0.632, "formation_energy_eV_per_atom": -0.204, "structure_is_by_analogy": true}, {"formula": "CoGa", "space_group": "Pm-3m", "share_of_atoms": 0.21, "formation_energy_eV_per_atom": -0.189, "structure_is_from": "the Materials Project"}, {"formula": "CaGa2", "space_group": "P6_3/mmc", "share_of_atoms": 0.158, "formation_energy_eV_per_atom": -0.601, "structure_is_from": "the Materials Project"}], "energy_above_that_mixture_meV_per_atom": 122}, "structure": {"cell": {"a": 10.891, "c": 8.332}, "sites": [["Ca", "3a", 0, 0, 0], ["Co", "18h", 0.1391, 0.8609, 0.5882], ["Ga", "18g", 0.3824, 0, 0.5], ["Ga", "18h", 0.0896, 0.9104, 0.3264]], "relaxed_in": "r²SCAN", "before_relaxation": {"source": "a calculated one from the Alexandria database", "space_group": "R-3m", "cell": {"a": 11.024, "c": 8.372}, "sites": [["Ca", "3a", 0, 0, 0], ["Co", "18h", 0.1386, 0.8614, 0.5896], ["Ga", "18g", 0.3815, 0, 0.5], ["Ga", "18h", 0.0895, 0.9105, 0.3263]]}}, "notes_on_the_results": {"notes": ["DFT often gives a metal weak moments that the real one lacks, so this one's may not be real."]}, "run_times": {"relaxation_and_ground_state": ["The learned potential PET-OMat, first guess at the structure, which DFT may not use (19 atoms): 12 s on 4 vCPUs (AMD EPYC).", "r²SCAN single point, 4 runs (19 atoms): from 21 s (54 k-points, spin-polarised) to 23 s (6×6×6 k-mesh, light settings) on 4 vCPUs (Intel Xeon), summing to 89 s.", "r²SCAN single point, 13 runs: from 14 s (19 atoms, 7×7×7 k-mesh) to 67 s (19 atoms, 176 k-points, spin-polarised, light settings) on 16 vCPUs, summing to 7.6 min.", "r²SCAN relaxation, 4 runs: from 15 s (19 atoms, 175 k-points, spin-polarised, 5 steps) to 56 s (38 atoms, 80 k-points, spin-polarised, 6 steps) on 16 vCPUs, summing to 2.2 min.", "r²SCAN single point with band energies (38 atoms, 175 k-points, bands at 50 k-points, spin-polarised): 50 s on 16 vCPUs (AMD EPYC).", "Together these used 2.9 vCPU-hours."]}}